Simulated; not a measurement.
{"formula": "Cu6Zn3Sn3Se4S8", "space_group": "Cm", "property": "point defect", "of": {"defect": "Al on Zn's site", "site": ["Zn", "2a", 0.1785, 0, 0.8422]}, "method": {"name": "DD-RSH-CAM supercell at one k-point, with the atoms held where r²SCAN left them after a search in PBEsol, and corrected for its size", "program": "VASP 6.6.1, with our DFT code for the band gap and the permittivities, and pydefect 0.10.1 for the correction", "known_error": "Seventeen donors' levels were 0.19 eV from measured ones on average, but the six deeper than 0.1 eV were 0.4 off and the worst 1.7."}, "notes": ["Charges from +1 to −1 were calculated, in a supercell of 96 atoms whose images lie 11.0 Å apart. There, at one mean-value k-point, away from Γ, VASP relaxed twelve defect structures with PBEsol, and then, with r²SCAN, the best at each charge that the defect held. A relaxation stops, often at its first step in the second functional, once it is predicted to gain under 4 meV more in the first or 8 meV in the second, and that gain is counted. One that runs out of steps may have up to 50 meV left. The size correction (after Kumagai and Oba) uses a static permittivity of 10.9 to 12.0 by axis, from our DFT code's perturbation theory with r²SCAN. That functional gives this crystal a direct gap of only 0.19 eV, so the permittivity is a rough one, from a coarse k-mesh that avoids the points of high symmetry. Of three sites it is on the one that is lowest at a charge of +1, by 0.02 and 0.04 eV in PBEsol. Its other charges were started only there, and on another site its levels may differ.", "A shallow level's depth isn't the hybrid's own, since the model takes its mass and permittivity from the study in r²SCAN.", "The remaining notes are on the crystal's structure and ground state.", "r²SCAN puts Cu's and Ag's filled d levels too high, so such a compound's gap is typically 0.6 to 1.1 eV too narrow, and can close."], "caution": "Some of these results are doubtful; see the notes after them.", "values": {"host_band_gap_eV": 1.23, "stable_charges": [1, 0], "transition_levels": [{"charges": "+1/0", "above_valence_band_eV": 1.21, "below_conduction_band_eV": 0.01, "kind": "shallow donor"}]}, "structure": {"cell": {"a": 7.799, "b": 7.742, "c": 17.033, "beta": 103.3}, "sites": [["Cu", "4b", 0, 0.2345, 0], ["Cu", "4b", 0.1628, 0.2498, 0.3289], ["Cu", "4b", 0.3354, 0.2361, 0.6698], ["Zn", "2a", 0.1785, 0, 0.8422], ["Zn", "2a", 0.507, 0, 0.5133], ["Zn", "2a", 0.8412, 0, 0.1723], ["Sn", "2a", 0.0023, 0, 0.5086], ["Sn", "2a", 0.3323, 0, 0.1702], ["Sn", "2a", 0.6662, 0, 0.8401], ["Se", "2a", 0.2189, 0, 0.4168], ["Se", "2a", 0.5495, 0, 0.0791], ["Se", "2a", 0.695, 0, 0.4161], ["Se", "2a", 0.8852, 0, 0.7499], ["S", "2a", 0.0335, 0, 0.084], ["S", "2a", 0.3686, 0, 0.7529], ["S", "4b", 0.0493, 0.2551, 0.5973], ["S", "4b", 0.2141, 0.2437, 0.9275], ["S", "4b", 0.3772, 0.2565, 0.2578]], "relaxed_in": "r²SCAN", "starting_structure": "a calculated one from the Materials Project"}, "ground_state": {"method": "r²SCAN", "program": "our DFT code", "energy_above_hull_meV_per_atom": 18, "magnetic_order": "none"}, "notes_on_the_results": {"notes": ["Those differ slightly, which adds to the error of any difference between the runs, and can by itself fail a check.", "VASP then ran DD-RSH-CAM on three of the defect's structures and on the perfect cell, with the atoms held. Those are the states that were stable in r²SCAN or might become so, and the hybrid hasn't tested any other charge. The valence-band top is the perfect cell's highest level, moved by r²SCAN's step from its k-point to the true top, and the gap of 1.2 eV is DD-RSH-CAM's by our DFT code. These values leave out spin–orbit coupling, which hardly changes the ground state's gap. DD-RSH-CAM's share of exact exchange falls from 100% at short range to 9% at long range, which is the inverse of the crystal's electronic permittivity, and is half way between at 0.4 Å. In our tests DD-RSH-CAM gives Cu₂O its measured gap, but makes those of CuCl, CuBr and CuI 0.5 to 0.8 eV too wide.", "As the Fermi level rises through the gap, the defect's charge goes from +1 to 0. (+1/0) is shallow: no deeper state of its electron was found, and a hydrogen-like model with a calculated band mass of 0.12 free-electron masses binds it by roughly 0.012 eV. No negative state was found to be stable in the gap.", "Counting from the valence-band top, the study from r²SCAN's energies, in HSE06's gap of 0.9 eV, has (+1/0) shallow, about 0.012 eV from the conduction-band bottom by a hydrogen-like model.", "At a charge of +1, it has 3 S at 2.29 Å and 1 Se at 2.40 Å, where Zn had 3 S at 2.36 Å and 1 Se at 2.46 Å.", "At a charge of −1 the extra electrons spread widely from each of the search's usual starting structures that settled in PBEsol, whose conduction band lies too low. So four distorted starting structures were relaxed again at a k-point where that band lies 0.34 eV higher. None gave a settled structure with those electrons localised in the gap. A DX centre isn't ruled out.", "With so narrow a gap in r²SCAN the bands are far from parabolic, so the band mass is rough, and so is a shallow level's depth. Only the nearest neighbours are listed, so longer bonds may be left out.", "The remaining notes are on the crystal's structure and ground state.", "The ground state's band edges weren't searched for again with spin–orbit coupling, so its gap with that may be too wide."]}, "run_times": {"this_property": ["Our DFT code, r²SCAN DFPT permittivity and Born charges with their ground state (24 atoms, 80 k-points, further k-points of its own for the field's response): 6.5 min on 16 vCPUs (AMD EPYC).", "Our DFT code, RPA@r²SCAN dielectric matrix at one q-point with its ground state (24 atoms, 2 k-points, 2,088 empty bands, 100 eV screening cutoff): 1.9 min on 16 vCPUs (AMD EPYC).", "Our DFT code, DD-RSH-CAM single point (24 atoms, 48 k-points): 12 min on 32 vCPUs (AMD EPYC).", "Our DFT code, DD-RSH-CAM's screened stand-in single point with band energies (24 atoms, 48 k-points, bands at 1 k-point): 10 min on 32 vCPUs (AMD EPYC).", "Our DFT code, r²SCAN single point (24 atoms, 24 k-points): 33 s on 4 vCPUs (AMD EPYC).", "Our DFT code, HSE06 single point with band energies, 2 runs (24 atoms, 48 k-points): 6.8 min (bands at 1 k-point) and 8.6 min (bands at 5 k-points) on 32 vCPUs (AMD EPYC).", "Our DFT code, HSE06 single point (24 atoms, 48 k-points): 6.0 min on 32 vCPUs (AMD EPYC).", "Our DFT code, r²SCAN single point with band energies (24 atoms, 48 k-points, bands at 4 k-points): 16 s on 16 vCPUs (AMD EPYC).", "Our DFT code, r²SCAN DFPT permittivity and Born charges with their ground state (24 atoms, 18 k-points): 13 min on 16 vCPUs (AMD EPYC).", "Our DFT code, r²SCAN DFPT Γ-point phonons with their ground state (24 atoms, 18 k-points): 2.9 h on 16 vCPUs (AMD EPYC).", "pydefect, finite-size charge corrections, 19 runs: 2 to 4 s each on 4 vCPUs, summing to 55 s.", "Its runs, timed or not, include those on the perfect crystal, and the semilocal search for the defect's structures."]}}